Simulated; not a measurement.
{"formula": "Zr5RhCu4", "space_group": "P4/mmm", "property": "Bader charges", "method": {"name": "r²SCAN, with Bader's analysis of the density", "program": "our DFT code", "known_error": "In our tests on over 100 crystals, our DFT code's and VASP's mean charges of an element differed by 0.01 e in the median, and by about 0.3 e at most, in perchlorates, where our DFT code's match a calculation with all the electrons."}, "notes": ["Sites are numbered by element in the order of the structure's list, and are given only where an element's atoms differ by 0.05 e or more.", "A Bader charge is not an oxidation state: in a salt it's usually smaller, and in an alloy it also counts how the atoms share the space.", "Our own script averages the atoms' charges, and gives any maximum of the density on a bond between two like atoms of a non-metal or metalloid to those atoms.", "Electrons between the atoms, as in an electride, count as an atom's unless the density has a maximum there.", "The remaining notes are on the crystal's structure and ground state.", "r²SCAN can give a metal moments that are too large, or that the real one lacks, and can choose the wrong order."], "caution": "The crystal's structure or ground state is in some doubt; see the notes after the results.", "structure": {"cell": {"a": 3.292, "c": 16.06}, "sites": [["Zr", "1a", 0, 0, 0], ["Zr", "2g", 0, 0, 0.2007], ["Zr", "2g", 0, 0, 0.3998], ["Rh", "1d", 0.5, 0.5, 0.5], ["Cu", "2h", 0.5, 0.5, 0.0991], ["Cu", "2h", 0.5, 0.5, 0.3015]], "relaxed_in": "r²SCAN", "starting_structure": "a calculated one from the Alexandria database"}, "values": {"mean_charges_e": {"Zr": 1.33, "Rh": -1.65, "Cu": -1.25}, "charges_of_unlike_sites_e": {"Zr1": 1.26, "Zr2": 1.26, "Zr3": 1.43}, "mean_basin_volumes_Å3": {"Zr": 15.3, "Rh": 22.1, "Cu": 18.9}}, "ground_state": {"method": "r²SCAN", "program": "our DFT code", "energy_above_hull_meV_per_atom": 59, "magnetic_order": "antiferromagnetic", "kind_of_order_is_decided_in_this_method": false}, "notes_on_the_results": {"notes": ["The remaining notes are on the crystal's structure and ground state.", "The magnetic order is undecided, since the lowest states are too close to rank with confidence."]}, "run_times": {"this_property": ["Our DFT code, r²SCAN single point with Bader charges (20 atoms, 242 k-points, spin-polarised): 54 s on 16 vCPUs (AMD EPYC)."]}}